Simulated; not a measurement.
{"formula": "Y2BiH3", "space_group": "C2/m", "property": "electric field gradients and quadrupole couplings", "method": {"name": "r²SCAN", "program": "dft", "known_error": "In our tests on 74 crystals, 83 quadrupole couplings of various elements lay typically 10% from the measured ones, and within 25% four times in five, though small ones can be far off."}, "notes": ["The gradients are for atoms at rest. Vzz is the tensor's principal value of largest size. A coupling is the size of eQVzz/h, for the isotope's tabulated quadrupole moment Q (Stone, IAEA, INDC(NDS)-0833, 2021, and for Bi arXiv:2503.19488). A site's number counts its element's sites in the structure's order. The gradients are calculated with harder PAW data than usual, which can change the gradients at elements other than Bi by about a tenth.", "Spin–orbit coupling is left out, which can move the gradients at and beside Bi. In our tests it moved some heavy elements' by next to nothing, and Bi's in Bi₂Se₃ by over half.", "Our tests had no ²H.", "The remaining notes are on the crystal's structure and ground state.", "Without spin–orbit coupling, the gap in r²SCAN of a compound of Pb, Bi or Po can be far wider than the real one, as it is in PbTe and Bi₂Te₃.", "With spin–orbit coupling a gap in r²SCAN is usually too narrow, so it needn't be nearer the real one than the gap without."], "values": {"sites": {"Y1": {"Vzz_1e21_V_per_m2": 1.98, "asymmetry": 0.73}, "Y2": {"Vzz_1e21_V_per_m2": -4.05, "asymmetry": 0.07}, "Bi": {"Vzz_1e21_V_per_m2": 11.7, "asymmetry": 0.33, "Vzz_axis": "at 74° to its shortest bond (to Y)", "isotope": "209Bi", "quadrupole_coupling_size_MHz": 119, "highest_NQR_line_MHz": 19.7}, "H1": {"Vzz_1e21_V_per_m2": 0.166, "asymmetry": 0.33, "isotope": "2H", "quadrupole_coupling_size_MHz": 0.011, "highest_NQR_line_MHz": 0.01}, "H2": {"Vzz_1e21_V_per_m2": 0.191, "asymmetry": 0.22, "isotope": "2H", "quadrupole_coupling_size_MHz": 0.013, "highest_NQR_line_MHz": 0.011}, "H3": {"Vzz_1e21_V_per_m2": -0.55, "asymmetry": 0.18, "isotope": "2H", "quadrupole_coupling_size_MHz": 0.038, "highest_NQR_line_MHz": 0.03}}}, "structure": {"cell": {"a": 14.912, "b": 3.933, "c": 7.237, "beta": 114.61}, "sites": [["Y", "4i", 0.03, 0, 0.2717], ["Y", "4i", 0.3009, 0, 0.3245], ["Bi", "4i", 0.3658, 0, 0.9546], ["H", "4i", 0.0931, 0, 0.6211], ["H", "4i", 0.1923, 0, 0.4716], ["H", "4i", 0.436, 0, 0.5905]], "relaxed_in": "r²SCAN", "starting_structure": "a calculated one from the Alexandria database"}, "ground_state": {"method": "r²SCAN", "program": "dft", "energy_above_hull_meV_per_atom": 28, "magnetic_order": "none"}, "notes_on_the_results": {"notes": ["By Löwdin's projections, Bi's p orbital along the axis of Vzz holds 1.26 electrons, and the two across it 1.30 each on average. These counts move charge from anions to cations, so they compare only between sites with like neighbours, and to about 0.03 electron. In our tests an imbalance of under 0.2 electron followed the gradient poorly."]}, "run_times": {"this_property": ["r²SCAN single point with electric field gradients (12 atoms, 200 k-points, 800 eV cutoff): 37 s on 4 vCPUs (Intel Xeon).", "r²SCAN single point (12 atoms, 200 k-points): 18 s on 4 vCPUs (Intel Xeon).", "Together these used 3.7 vCPU-minutes."]}}